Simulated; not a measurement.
{"formula": "ScCrMn", "space_group": "I2_12_12_1", "property": "magnetic ground state among collinear orders", "method": {"name": "r²SCAN", "program": "dft", "known_error": "On metals of V to Ni other than oxides and halides in our tests, it told rightly whether a magnet has a net moment or is an antiferromagnet in 82 of 96, made strong magnets' net moments 14% too large on average, and gave moments to 13 of 22 that have no magnetic order. Its competing phases and elements may have used any of our builds. Put on one zero, their energies agreed within 0.13 meV per atom in nine of ten, but about one magnetic run in fifty ended in another state."}, "notes": ["The moments are spins alone, and a site's is that within a sphere whose radius is about 0.4 of its atom's shortest bond.", "r²SCAN puts the magnetic metals Cr, Fe and Co too low in energy beside many of their compounds, so one that has been made can seem unstable, most of all where that element is among its competing phases.", "Plain r²SCAN's moments in the antiferromagnetic metals that we tested were about right where the measured ones are large, but 1 to 2 μB too high where those are about 2 μB or less. Plain r²SCAN also gives moments, small or large, to many metals that have no magnetic order.", "r²SCAN's large moments on Cr or Mn made several metals' volumes over 5% too large in our tests."], "caution": "Some of these results are doubtful; see the notes after them.", "values": {"magnetic_order": "antiferromagnetic", "kind_of_order_is_decided_in_this_method": true, "net_moment_μB_per_formula_unit": 0.0, "site_moments_μB": {"Cr": [3.22, -3.22], "Mn": [3.62, -3.62]}, "list_of_orders": [{"order": "the ground state's order (spins opposed in all of the Mn–Mn pairs at 2.58 Å, half of the Cr–Mn pairs at 2.69 Å, all of the Cr–Cr pairs at 2.70 Å and none at 4.65 Å)", "energy_meV_per_magnetic_atom": -466}, {"order": "spins opposed in all of the Mn–Mn pairs at 2.58 Å, half of the Cr–Mn pairs at 2.69 Å, all of the Cr–Cr pairs at 2.70 Å and all at 4.65 Å", "energy_meV_per_magnetic_atom": -448}, {"order": "spins opposed in half of the Mn–Mn pairs at 2.58 Å, 3/4 of the Cr–Mn pairs at 2.69 Å, half of the Cr–Cr pairs at 2.70 Å and half at 4.65 Å", "energy_meV_per_magnetic_atom": -447}, {"order": "Cr opposed to Mn (spins opposed in none of the Mn–Mn pairs at 2.58 Å, all of the Cr–Mn pairs at 2.69 Å, none of the Cr–Cr pairs at 2.70 Å and none at 4.65 Å)", "energy_meV_per_magnetic_atom": -437}, {"order": "parallel spins on Cr and Mn with Sc opposed", "energy_meV_per_magnetic_atom": 0}]}, "structure": {"cell": {"a": 5.162, "b": 5.402, "c": 7.743}, "sites": [["Sc", "4c", 0, 0.25, 0.1264], ["Cr", "4a", 0.4771, 0, 0.25], ["Mn", "4b", 0.25, 0.7864, 0]], "relaxed_in": "r²SCAN", "starting_structure": "a calculated one from the Alexandria database"}, "ground_state": {"method": "r²SCAN", "program": "dft", "energy_above_hull_meV_per_atom": 51}, "notes_on_the_results": {"notes": ["By their coarse meshes of k-points, the list's energies can be several meV off.", "The crystal's relaxation began in space group Imma with 6 atoms in the primitive cell, and didn't keep that symmetry.", "Another structure of this formula, one from the Materials Project in space group Amm2, lies 7 meV per atom below the crystal.", "Spins are opposed in all of the Cr–Mn pairs at 2.54 Å and in all of the Mn–Mn pairs at 2.61 Å.", "This is the lowest state found from 24 collinear starts. The list's distances and energies, per Cr or Mn atom, are from rougher runs with fewer k-points, on one structure from earlier in the search, far from the final one. With the two compared states relaxed and with the full k-points, this state lies 17.2 meV per Cr or Mn atom below the state that parallel spins led to. Some spins of a parallel start turned over by themselves, so there is no relaxed parallel state to compare with. The list leaves out further states, from −378 up."]}}